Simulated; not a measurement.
{"formula": "Ti13Nb3", "space_group": "Amm2", "property": "magnetic ground state among collinear orders", "method": {"name": "r²SCAN", "program": "dft", "known_error": "On metals with no moment on V to Ni or in an f shell in our tests, it told rightly whether a magnet has a net moment or is an antiferromagnet in 4 of 7, gave moments to 7 of 18 that have no magnetic order, and made weak magnets' moments several times too large. Its competing phases and elements may have used any of our builds. Put on one zero, their energies agreed within 0.13 meV per atom in nine of ten, but about one magnetic run in fifty ended in another state."}, "notes": ["The moments are spins alone, and a site's is that within a sphere whose radius is about 0.4 of its atom's shortest bond.", "A label such as Ti1 counts that element's sites, in the structure's order.", "The polarisation is averaged over about 0.1 eV.", "r²SCAN can give a metal moments that are too large, or that the real one lacks, and can choose the wrong order."], "caution": "Some of these results are doubtful; see the notes after them.", "values": {"magnetic_order": "ferrimagnetic", "kind_of_order_is_decided_in_this_method": false, "net_moment_μB_per_formula_unit": 1.13, "magnetisation_T": 0.047, "site_moments_μB": {"Ti1": 0.89, "Ti2": 0.89, "Ti3": -0.88, "Ti4": [0.85, -0.73], "Ti5": -0.91, "Ti6": 0.86, "Ti7": [0.78, -0.69], "Nb1": -0.42, "Nb2": [0.36, -0.22]}, "spin_polarisation_at_fermi_level_percent": 7, "list_of_orders": [{"order": "the ground state's order (spins opposed in half of the Nb2–Ti6 pairs at 2.79 Å and all of the Ti3–Ti6 pairs at 2.93 Å)", "energy_meV_per_magnetic_atom": -12.2}, {"order": "spins opposed in all of the Ti3–Ti6 pairs at 2.93 Å (0.7 μB on only 54% of the Ti and 0.4 μB on only 1/3 of the Nb)", "energy_meV_per_magnetic_atom": -11.6}, {"order": "no moments", "energy_meV_per_magnetic_atom": 0}]}, "structure": {"cell": {"a": 6.601, "b": 9.208, "c": 9.301}, "sites": [["Ti", "2a", 0, 0, -0.001], ["Ti", "2a", 0, 0, 0.4921], ["Ti", "2b", 0.5, 0, 0], ["Ti", "4c", 0.2545, 0, 0.7429], ["Ti", "4d", 0, 0.2522, 0.7274], ["Ti", "4e", 0.5, 0.2546, 0.7274], ["Ti", "8f", 0.2515, 0.2483, 0.9768], ["Nb", "2b", 0.5, 0, 0.4876], ["Nb", "4c", 0.2506, 0, 0.246]], "relaxed_in": "r²SCAN", "starting_structure": "a calculated one from the Alexandria database"}, "ground_state": {"method": "r²SCAN", "program": "dft", "energy_above_hull_meV_per_atom": 65}, "notes_on_the_results": {"notes": ["By their coarse meshes of k-points, the list's energies can be several meV off.", "The magnetic order is undecided, since the lowest states are too close to rank with confidence. One of them has a net moment of 0.6 μB per formula unit, and the values are for another. Spins are opposed in half of the Ti3–Ti7 pairs at 2.82 Å and in half of the Ti1–Ti7 pairs at 2.83 Å.", "This is the lowest state found from 24 collinear starts. The list's distances and energies, per Ti, are from rougher runs with fewer k-points, on one structure from earlier in the search, far from the final one. With the two compared states relaxed and with the full k-points, this state lies 13.7 meV per Ti below the state without moments.", "In its magnetic order, a distortion strains the crystal by up to 0.4% and shifts atoms by up to 0.03 Å, which is averaged out in the structure that is given."]}}